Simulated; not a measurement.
{"what": "The passage of one K atom through monolayer 1H-NbS₂ with no defect.", "series": ["Metals through monolayer 1H-NbS₂ with no defect (the metal changes)", "K through openings in monolayer 1H-NbS₂ (the opening changes)", "K through sheets with no defect (the sheet changes)"], "method": "Plane-wave PAW DFT in our DFT code, with a smooth cutoff about 330 eV, Gaussian smearing of 0.1 eV, a dipole correction and a search for lower electronic states at each minimum and top. Structures, and every value that names no other method, are from rev-vdW-DF2 on a shifted 2×2 k-mesh, at its own lattice constant. The values of r²SCAN+rVV10, RPBE are single points at those structures, and not their own minima or saddles. RPBE has no dispersion. In our tests r²SCAN+rVV10 made cells of this sheet magnetic with no guest, which is probably false and makes that method's values noisy. Each value under energies includes the change that rev-vdW-DF2 gave on a shifted 4×4 k-mesh. The periodic cell is neutral, with one guest, and the sheet free-standing, with no substrate, metal film or field. Energies are static, with no zero-point or thermal terms, and with collinear spin and no spin–orbit coupling.", "search": "The learned potential PET-MAD-S 1.6 proposed the structures: it dropped the atom on up to ten spots of each face (or of one, where they're alike) and put it at 16 random places in the sheet, all within 2.5 Å of the cell's middle, and relaxed 5 ways through, of which 3 had their minima relaxed in DFT. The minima and tops given here were then relaxed in rev-vdW-DF2, with every atom free and the cell fixed, the tops by a climbing elastic band. The atom was also dropped on any of the usual sites that those lacked in rev-vdW-DF2 itself. The path is the lowest over all those hops, which may be joined through copies by symmetry. Hops that looked far lower than the highest weren't climbed. No path was tried on which the atom stays behind in place of one of the sheet's, so a lower route may exist.", "lab_check": "The barriers are unchecked, as we found no measured one for a metal's passage through a known opening. Against related measurements, mostly on supported sheets or bulk crystals, r²SCAN+rVV10 missed two of our marks. Taking a top under the free atom's energy plus 0.3 eV as passable, it gave 4 of 5 reported outcomes (3 of them inferred with DFT's help), but not the only one that was blocked, Au at bilayer silica. For K on graphene it gave a binding 46% (0.46 eV) stronger, and a height just over 7% lower, than those on graphite, against marks of 25% and 7%. It met our marks on 6 bond lengths in graphene's holes (1.2% off on average; 4 are EXAFS fits of N-doped carbon powders) and on adatoms' sites and magnetism (5 of 6 right, but not Co's site).", "known_errors": "The search can miss a lower path or minimum. A second one, with other random starts and twice the effort, moved 5 of 58 random cases' barriers by over 0.1 eV: one down by 0.4 eV (53%), and four up by 8 to 14%. Another learned potential led DFT to a barrier over 0.1 eV lower in 2 of 27 (by 4 to 5%), and to such a deeper minimum in 1 of 28 (by 7% of its binding). Cells about twice as large moved 10 barriers by 0.05 eV on average (1.5% of their mean, but 45% of the smallest), and their binding energies by up to 7%, though the cases that depend most on the k-mesh weren't among them. In 4 cases VASP, on the same structures, differed by up to 0.02 eV in the barrier (at most 8%) and up to 0.13 eV in the binding energy (29% of that one).", "definitions": "A minimum counts if the guest has pulled none of the sheet's atoms from its place, or else only where no other was found. A landing is the lowest such one that an atom dropped from that side relaxed into, which can lie within the sheet, or at which the proposed paths stopped at over 2.1 Å from the middle on that side, if the way from there has the same top. A barrier is the path's top over that landing, so it leaves out the energy to get away again afterwards. The binding energy is the free atom's and the empty sheet's, less that of the deepest minimum that counts, which needn't lie on the path. A height is over the sheet's middle plane, as that lies about the atom. The solid metal is bcc K.", "empty_sheet": {"cell": "Nb16S32", "unstrained_lattice_constant_A": 3.332, "faces_are_alike": true, "widest_straight_channel_radius_to_the_nuclei_A": 1.91, "cell_moment_muB": {"rev-vdW-DF2": 0.0, "r²SCAN+rVV10": 0.0, "RPBE": 0.03}, "work_function_of_the_upper_face_eV": 6.26}, "free_atom_moment_muB": {"rev-vdW-DF2": 1.0, "r²SCAN+rVV10": 1.0, "RPBE": 1.0}, "energies": {"barrier_from_above_eV": {"rev-vdW-DF2": 7.51, "r²SCAN+rVV10": 8.14, "RPBE": 7.61}, "binding_energy_eV": {"rev-vdW-DF2": 3.57, "r²SCAN+rVV10": 3.64, "RPBE": 3.16}, "top_over_the_free_atom_eV": {"rev-vdW-DF2": 3.94, "r²SCAN+rVV10": 4.5, "RPBE": 4.44}, "deepest_minimum_over_the_solid_metal_eV": {"rev-vdW-DF2": -2.74}, "top_over_the_solid_metal_eV": {"rev-vdW-DF2": 4.77}}, "agreement": {"barrier_from_above": "The 3 functionals span 0.63 eV (8% of rev-vdW-DF2's value), and agree on the sign.", "binding_energy": "The 3 functionals span 0.48 eV (13% of rev-vdW-DF2's value), and agree on the sign.", "top_over_the_free_atom": "The 3 functionals span 0.56 eV (14% of rev-vdW-DF2's value), and agree on the sign."}, "rates": {"about": "log₁₀ of the passages a second of an atom at the upper landing, by Arrhenius's law with an assumed, and not calculated, attempt frequency of 10¹³ per second. It leaves out getting away on the far side, and the atom's leaving by easier ways.", "at_100_C": {"rev-vdW-DF2": -88.4, "r²SCAN+rVV10": -96.9, "RPBE": -89.8, "spread_in_decades": 8.5}, "at_400_C": {"rev-vdW-DF2": -43.2, "r²SCAN+rVV10": -47.9, "RPBE": -44.0, "spread_in_decades": 4.7}}, "landing_from_above": {"height_A": 3.92, "nearest_neighbours_A": {"S": [3.06, 3.06, 3.06]}, "guest_hirshfeld_moment_muB": 0.0, "guest_bader_charge_e": 0.88, "largest_move_of_a_sheet_atom_A": 0.08, "cell_moment_muB": {"rev-vdW-DF2": 0.0, "r²SCAN+rVV10": 0.47, "RPBE": 0.07}, "work_function_of_the_upper_face_eV": 4.73}, "top_of_the_path": {"height_A": -0.39, "nearest_neighbours_A": {"S": [2.69, 2.72, 2.76, 2.83, 2.84], "Nb": [3.08, 3.29, 3.37, 3.39, 3.6]}, "guest_hirshfeld_moment_muB": 0.0, "guest_bader_charge_e": 0.68, "sheet_bonds_opened": ["Nb–S from 2.47 to 4.78 Å", "Nb–S from 2.49 to 4.45 Å", "Nb–S from 2.49 to 5.79 Å", "Nb–S from 2.48 to 4.04 Å", "Nb–S from 2.48 to 4.81 Å"], "sheet_bonds_made": ["Nb–S from 4.14 to 2.47 Å", "Nb–S from 5.32 to 2.63 Å"], "largest_move_of_a_sheet_atom_A": 2.79, "cell_moment_muB": {"rev-vdW-DF2": 0.0, "r²SCAN+rVV10": 0.91, "RPBE": 0.0}, "work_function_of_the_upper_face_eV": 5.82, "energy_of_bending_the_sheet_alone_eV": 5.85}, "path": {"about": "From above to below, in rev-vdW-DF2, without the finer mesh. Energies count from the landing from above, and the images' include the smearing's entropy.", "steps": [{"minimum_eV": 0.0, "height_A": 3.92, "nearest_neighbours_A": {"S": [3.06, 3.06, 3.06]}}, {"hop": "climbed", "top_eV": 7.59, "images_height_A": [3.92, 3.89, 3.81, 3.02, -0.39, -2.23, -3.22, -4.15, -3.93], "images_eV": [0.0, 2.99, 4.74, 5.58, 7.61, 5.94, 4.72, 1.6, 0.0], "images_cell_moment_muB": [0, 0, 0, 0, 0, 0, 0, 0, 0]}, {"minimum_eV": 0.0, "height_A": -3.92, "nearest_neighbours_A": {"S": [3.06, 3.06, 3.06]}}], "higher_paths_tops_eV": [8.25, 8.7]}, "structures": {"about": "Cartesian positions in Å, from rev-vdW-DF2, of the guest and of 24 of the sheet's atoms about its way.", "cell": [[13.329, 0.0, 0.0], [-6.664, 11.543, 0.0], [0.0, 0.0, 17.0]], "empty": ["Nb 0.02 1.92 0.00", "S 1.66 0.96 1.58", "S 1.66 0.96 -1.58", "Nb -1.67 4.81 0.00", "S -0.01 3.85 1.56", "S -0.01 3.85 -1.56", "Nb 1.66 -0.95 0.00", "S 3.32 -1.92 1.56", "S 3.32 -1.92 -1.56", "Nb 3.31 1.93 0.00", "Nb 1.68 4.79 0.00", "S 3.33 3.85 1.57", "S 3.33 3.85 -1.57", "S -3.34 -1.92 1.56", "S -3.34 -1.92 -1.56", "Nb -3.35 1.93 0.00", "S -1.67 0.96 1.55", "S -1.67 0.96 -1.55", "S -3.33 3.85 1.58", "S -3.33 3.85 -1.58", "Nb -0.02 -3.84 0.00", "Nb -1.66 -0.98 0.00", "S 0.00 -1.92 1.57", "S 0.00 -1.92 -1.57"], "landing_from_above": ["K 0.01 0.00 3.92", "Nb 0.00 1.96 -0.02", "S 1.68 0.97 1.54", "S 1.66 0.97 -1.54", "Nb -1.65 4.80 0.00", "S 0.00 3.85 1.59", "S -0.01 3.86 -1.58", "Nb 1.72 -0.99 -0.02", "S 3.33 -1.92 1.59", "S 3.34 -1.93 -1.59", "Nb 3.38 1.92 -0.01", "Nb 1.65 4.80 0.00", "S 3.33 3.85 1.55", "S 3.33 3.86 -1.55", "S -3.33 -1.92 1.59", "S -3.35 -1.93 -1.58", "Nb -3.35 1.94 -0.01", "S -1.68 0.97 1.55", "S -1.67 0.97 -1.55", "S -3.34 3.85 1.56", "S -3.34 3.86 -1.56", "Nb 0.02 -3.88 -0.01", "Nb -1.70 -0.98 -0.02", "S 0.00 -1.94 1.54", "S 0.00 -1.92 -1.54"], "top_of_the_path": ["K -0.07 1.39 -0.30", "Nb 1.07 3.90 1.67", "S 1.73 1.68 1.86", "S 2.14 0.75 -1.75", "Nb -1.83 4.88 0.69", "S -0.80 4.24 2.92", "S 0.10 4.06 -0.52", "Nb 1.71 -1.33 -0.83", "S 3.10 -1.80 1.24", "S 3.57 -2.27 -1.90", "Nb 3.49 1.94 -0.09", "Nb 2.24 5.03 -0.73", "S 3.50 4.00 1.29", "S 3.69 3.64 -1.93", "S -3.36 -2.10 1.48", "S -3.52 -2.10 -1.70", "Nb -3.40 1.65 0.16", "S -1.97 0.64 1.67", "S -2.26 0.72 -1.84", "S -3.59 3.63 1.81", "S -3.10 3.75 -1.20", "Nb 0.00 -3.90 -0.21", "Nb -1.92 -1.07 -0.24", "S 0.10 -1.72 1.07", "S -0.22 -2.01 -2.00"]}, "run_times": ["relaxation with rev-vdW-DF2 in our DFT code (3 atoms): 11 s on 8 vCPUs (AMD EPYC).", "starting structures, relaxed by the learned potential PET-MAD-S 1.6 (48 atoms): 43 s on 4 vCPUs (AMD EPYC).", "rev-vdW-DF2 relaxations in our DFT code, with searches for lower electronic states, 7 runs (48 to 49 atoms): 61 to 261 s each on 16 vCPUs (AMD EPYC, AMD EPYC 9755, Intel Xeon).", "a search for resting places and paths, by the learned potential PET-MAD-S 1.6 (49 atoms): 750 s on 8 vCPUs (AMD EPYC).", "rev-vdW-DF2 climbing elastic band in our DFT code, with a search for lower electronic states at its top, 3 runs (49 atoms): 354 to 1,713 s each on 16 vCPUs (AMD EPYC 9755, Intel Xeon).", "single points in our DFT code, with searches for lower electronic states, by rev-vdW-DF2, r²SCAN+rVV10, RPBE, 4 runs (1 to 49 atoms): 31 to 1,432 s each on 16 vCPUs (AMD EPYC, Intel Xeon).", "single points in our DFT code, with searches for lower electronic states, by rev-vdW-DF2 (48 atoms): 61 s on 16 vCPUs (AMD EPYC).", "rev-vdW-DF2 relaxation of the solid metal in our DFT code (1 atoms): 12 s on 8 vCPUs (AMD EPYC)."]}